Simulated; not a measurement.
{"formula": "Ti6CoSn2", "space_group": "P-62m", "property": "magnetic ordering temperature, exchange couplings and magnons", "method": {"name": "r²SCAN linear response, with a classical Monte Carlo", "program": "The DFT code and UppASD 6.0.2"}, "notes": ["The spins are turned slightly, with all the electrons free to relax, and the energy is mapped on E = −Σ J e·e over pairs of unit vectors, so a positive J favours parallel spins.", "The response is on a k-mesh of 384 points, with 192 empty bands and a smearing of 0.1 eV.", "The model leaves out anisotropy, which can hold a collinear order against a small gain.", "The Curie–Weiss temperature is much rougher than an ordering temperature, and can have the wrong sign where couplings compete.", "A coupling's neighbours are the number of such pairs that an atom of its first site has, on average.", "An element's sites are numbered as they come in the structure.", "The values leave out spin–orbit coupling.", "The remaining notes are on the crystal's structure and ground state.", "r²SCAN puts the magnetic metals Cr, Fe and Co too low in energy beside many of their compounds, so one that has been made can seem unstable, most of all where that element is among its competing phases.", "r²SCAN can give a metal moments that are too large, or that the real one lacks, and can choose the wrong order."], "caution": "Some of these results are doubtful; see the notes after them.", "structure": {"cell": {"a": 7.526, "c": 3.211}, "sites": [["Ti", "3f", 0.3809, 0, 0], ["Ti", "3g", 0.7609, 0, 0.5], ["Co", "1a", 0, 0, 0], ["Sn", "2d", "1/3", "2/3", 0.5]], "relaxed_in": "r²SCAN", "starting_structure": "a calculated one from the Open Quantum Materials Database"}, "values": {"neel_temperature_K": null, "mean_field_temperature_K": null, "curie_weiss_temperature_K": -444, "model_keeps_the_order": false, "magnon_bandwidth_meV": null, "mean_spins_with_what_they_induce_μB": {"Ti1": 0.91}, "chief_couplings": [{"pair": "Ti1–Ti1", "distance_Å": 3.21, "neighbours": 1.33, "spins": "opposed", "J_meV": -49.5}, {"pair": "Ti1–Ti1", "distance_Å": 3.21, "neighbours": 0.667, "spins": "opposed", "J_meV": -24.0}, {"pair": "Ti1–Ti1", "distance_Å": 4.07, "neighbours": 1.33, "spins": "opposed", "J_meV": -18.0}, {"pair": "Ti1–Ti1", "distance_Å": 4.07, "neighbours": 2.67, "spins": "half opposed", "J_meV": -12.1}, {"pair": "Ti1–Ti1", "distance_Å": 4.97, "neighbours": 1.33, "spins": "opposed", "J_meV": -1.5}, {"pair": "Ti1–Ti1", "distance_Å": 4.97, "neighbours": 0.667, "spins": "parallel", "J_meV": -1.1}, {"pair": "Ti1–Ti1", "distance_Å": 5.18, "neighbours": 2.67, "spins": "parallel", "J_meV": 4.4}, {"pair": "Ti1–Ti1", "distance_Å": 5.18, "neighbours": 5.33, "spins": "half opposed", "J_meV": 2.6}, {"pair": "Ti1–Ti1", "distance_Å": 5.91, "neighbours": 4, "spins": "33% opposed", "J_meV": 2.3}, {"pair": "Ti1–Ti1", "distance_Å": 7.6, "neighbours": 5.33, "spins": "opposed", "J_meV": -1.0}, {"pair": "Ti1–Ti1", "distance_Å": 7.6, "neighbours": 2.67, "spins": "parallel", "J_meV": -0.7}]}, "ground_state": {"method": "r²SCAN", "program": "dft", "energy_above_hull_meV_per_atom": 36, "magnetic_order": "antiferromagnetic"}, "notes_on_the_results": {"notes": ["With all its spins parallel, the crystal lies 30 meV per spin above this order in r²SCAN, which is far less than in the model. So its spins don't follow the model, and none of these values can be relied on.", "In this calculation it is a metal.", "All of one atom's couplings add up to: Ti1 +126 meV. In such a sum each counts as positive where it favours this order. The model fades them out between 7 and 14 Å, and each sum is of the faded ones, though the chief couplings are given whole. Pairs that the crystal's symmetry relates have different couplings in this order, which no Heisenberg model on a rigid lattice would give. The couplings are therefore averaged, and then add up to: Ti1 +116 meV. In the model, parallel spins lie 116 meV per spin above this order, with the structure held.", "Cooled in UppASD, the model ends in a spiral or canted state, 9.1 meV per spin below this order. That gain is 13.6% of the cooled state's energy. In that state the Ti1–Ti1 pairs at 4.07 Å that are parallel in this order have a mean cosine of −0.50, and the Ti1–Ti1 pairs at 4.07 Å that are opposed in this order have a mean cosine of −0.50. That is for the averaged couplings. With those that were calculated, a small turn lowers this order's energy.", "In a classical Monte Carlo (UppASD) the cooled state orders at 276 K, against 518 K in mean field. Since that state isn't the collinear order that was calculated, neither of its temperatures is given as a value. Couplings from small turns may not hold so far from the calculated order, so they suggest only that turning some spins would lower it. Moments this small change their size as they turn, which the model leaves out, so the temperatures may be wrong by a factor of two or more."]}, "run_times": {"this_property": ["r²SCAN single point (18 atoms, 48 k-points, spin-polarised, light settings): 40 s on 4 vCPUs (AMD EPYC).", "r²SCAN single point with exchange couplings (18 atoms, 384 k-points, spin-polarised): 2.1 h on 16 vCPUs (AMD EPYC).", "UppASD, classical Heisenberg Monte Carlo temperature scan with the model's ground state (6 spins and 672 couplings per cell, supercells of some thousands of spins): 64 s on 16 vCPUs (AMD EPYC).", "Together these used 34 vCPU-hours."]}}